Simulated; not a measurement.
{"what": "Modifying a surface, as before an etch: NH₂ replaced by Cl, on AlN(0001), with NH₂ on three in four of the top Al atoms and NH₃ on the rest", "coverage": "1 exchange in the cell, which is 1.0 per nm², or 1/12 for each (1×1) cell of the unreconstructed face", "series": "The coverage changes, through 1, 3, 6 and 9 in the cell.", "method": "Plane-wave PAW DFT in our DFT code, with a smooth cutoff centred on 570 eV, a Γ-centred 2×2 mesh, a dipole correction, and Gaussian smearing of 0.02 eV, extrapolated to zero. Slabs and gases were relaxed in r²SCAN+rVV10. RPBE, rev-vdW-DF2 and HSE06 are single points on the r²SCAN+rVV10 structures and lattice, and of those only rev-vdW-DF2 has dispersion. The cell keeps the untreated lattice, so a modified layer can be strained. Energies have no zero-point, thermal or spin–orbit terms, and none is a barrier. Each slab's energy had a search for lower electronic states, spin-polarised ones included (a lighter one in HSE06). Each gas is the lowest of a few shapes, in each functional's own lowest spin, which needn't be the measured ground state.", "starting_surface": "Al₄₈H₃₆N₆₀, over 100.1 Å². The slab was cut from the bulk crystal, with 4 bilayers, and H on three in four of the back's N atoms, which fills its bands. The lowest 2 bilayers and those H are held. The best arrangements from annealing with the learned potential PET-MAD-S were at most 0.01 eV lower in DFT. The slab is undoped, so the field of the crystal's spontaneous polarisation isn't screened by carriers. Its lowest empty level lies at its back, which narrows its gap and can take an adsorbate's electron.", "search": "Basin hopping with short anneals, on the learned potentials PET-MAD-XS and PET-MAD-S (1.6), which have no spin, tried 4,404 structures, with the added atoms on the surface, in its bonds and beneath it. The lowest structures on like materials and with other added elements were also tried here, first on a learned potential. The surface's own atoms could move, but none was added or lost beyond the exchange, which fixes only the net composition. A structure didn't count if a molecule had come off (but for a hydride that hydrogen bonds hold), if two like added atoms had bonded, if one lay among the held atoms, or if it stood over 6 Å above the starting top. DFT calculated 16 of them and relaxed 10, with PET-MAD-S choosing the optimiser's steps. The lowest in this cell needn't be the real surface's form, nor one that it can reach.", "known_errors": "This surface's values haven't been checked against measurements. On elemental metals, r²SCAN+rVV10 overbound 14 measured adatoms by a mean 12% of their bonds (0.41 eV), and RPBE erred by 5%. Against nine measured enthalpies of reactions among main-group gases, the bare electronic energies were off by a mean 2% (0.16 eV) in r²SCAN+rVV10, 8% in RPBE, 5% in rev-vdW-DF2 and 2% in HSE06. Against four of tungsten's fluorides, which also lack spin–orbit coupling, r²SCAN+rVV10 overbound by a mean 7% (0.9 eV). Removal energies haven't been checked against measurements, and aren't etch rates. They can jump by several eV between coverages, with how well the hole heals. Of about 1,600 whose remaining atoms another calculation also reached, a fifth were over 10% lower with the rest in its lowest known form. RPBE's removal energies can be far below the others'. In one test each on Si, TiN and HfO₂, relaxing the slabs in RPBE at its own volume raised them by 1, 5 and 19% (up to 0.65 eV), which closed under a fifth of that difference. A second search, twice as hard and from another seed, ended over 0.05 eV a cell above or below the first in 3 of 78 plain overlayers, and in 33 of 76 rebuilt layers. Those 33 differed by a median 3% of the mean reaction energy (0.04 eV), and four by over 10%. On the same structures and one k-point, VASP differed from our DFT code by a mean 0.7% in both 173 reaction energies (0.01 eV) and 100 removal energies (0.03 eV).", "lowest_structure_in_r²SCAN+rVV10": "The added atoms lie on the surface, and break none of its back bonds.", "reaction_energies_eV (negative is downhill)": [{"reaction": "NH₂(surface) + HCl(g) → Cl(surface) + NH₃(g)", "mean_from_the_starting_surface": {"r²SCAN+rVV10": -1.14, "RPBE": -1.06, "rev-vdW-DF2": -1.09, "HSE06": -1.12}, "methods_on_its_sign": "they agree"}, {"reaction": "NH₂(surface) + 1/2 Cl₂(g) → Cl(surface) + 1/2 N₂(g) + H₂(g)", "mean_from_the_starting_surface": {"r²SCAN+rVV10": -1.1, "RPBE": -1.16, "rev-vdW-DF2": -1.11, "HSE06": -0.99}, "methods_on_its_sign": "they agree"}], "the_modified_layer": {"about": "All in r²SCAN+rVV10, as means over each group. For the surface's own atoms, two numbers are the values before and after the modification. Bonds are judged by distance. A back bond joins two of the starting surface's atoms, other than H and terminal groups, and counts as broken once it's 25% longer or another atom has gone into it. ICOHP (more negative for a stronger covalent bond, and not a bond energy) and the bond order ICOBI come from our DFT code's own, still provisional projection, and compare only between bonds of the same elements. Bader's charges are left out where their basins are in doubt. Löwdin's depend on the projection, and show only trends.", "added_atoms": [{"atoms": "1 Cl, bonded to 1 Al", "height_over_those_Å": 2.25, "Bader_charge_e": -0.83, "Löwdin_charge_e": -0.35, "Cl–Al": {"length_Å": 2.247, "ICOHP_eV": -5.71, "ICOBI": 0.64}}], "lowest_and_highest_added_atom_over_the_starting_top_Å": [-0.25, -0.25], "mean_distance_to_the_nearest_like_added_atom_Å": {"Cl": 10.75}, "the_surface's_atoms": [{"atoms": "1 Al, bonded to 1 Cl of the added atoms", "rise_Å": -0.08, "Bader_charge_e": [2.5, 2.49], "change_of_Löwdin_charge_e": -0.07, "back_bonds_an_atom": {"before": 3.0, "kept": 3.0}, "kept_back_bonds": {"to": "N", "length_Å": [1.898, 1.871], "ICOHP_eV": [-5.57, -5.77], "ICOBI": [0.602, 0.641]}}], "broken_back_bonds_in_the_cell": 0}, "levels_eV": {"about": "The edges are the highest filled and lowest empty levels on the mesh, from the vacuum over the top face. The whole slab's are often states of its untreated back, so the upper half's take only levels with a third or more of their weight above about the starting slab's middle, and can jump by 1 eV or more as a level crosses that share. They are a thin slab's, which may be surface states, and aren't the bulk's ionisation energy or electron affinity.", "edges": {"r²SCAN+rVV10": {"before": {"whole_slab": [-5.17, -2.33], "upper_half": [-5.17, -0.79]}, "after": {"whole_slab": [-5.47, -2.86], "upper_half": [-5.47, -1.11]}}, "HSE06": {"before": {"whole_slab": [-5.81, -2.39], "upper_half": [-5.81, -0.76]}, "after": {"whole_slab": [-6.11, -2.93], "upper_half": [-6.11, -1.03]}}}, "rise_of_the_vacuum_level_over_the_held_atoms'_potential": {"r²SCAN+rVV10": 0.53, "RPBE": 0.51, "rev-vdW-DF2": 0.51, "HSE06": 0.54}}, "other_structures": {"others_that_r²SCAN+rVV10_relaxed_to_within_0.01_to_0.2_eV_a_cell": 3, "some_with_other_sites_or_bonds (which needn't be the next lowest)": [{"r²SCAN+rVV10_energy_above_this_one_eV_a_cell": 0.48, "added_atoms": "1 Cl bonded to 1 Al. Broken bonds of the surface's own: 3."}]}, "structure": {"about": "Relaxed in r²SCAN+rVV10, in Cartesian Å, and without its 81 deepest atoms.", "cell": [[10.752, 0.0, 0.0], [-5.376, 9.311, 0.0], [0.0, 0.0, 31.0]], "added": ["Cl 1.78 6.20 13.26"], "others": ["H -0.17 7.47 13.48", "H 1.91 3.89 13.47", "H -1.47 8.46 13.43", "H 1.98 2.26 13.42", "H 3.68 4.63 13.42", "H 9.09 1.87 13.41", "H 1.37 8.60 13.40", "H -3.41 8.51 13.40", "H 8.04 0.26 13.39", "H 3.81 7.36 13.38", "H 5.18 5.22 13.38", "H 7.13 5.33 13.37", "H 1.05 0.51 13.34", "H -1.05 5.55 13.31", "H 7.22 2.20 13.31", "H -0.19 4.11 13.29", "H 6.38 3.56 13.29", "H -2.82 6.72 13.28", "H 3.66 1.12 13.26", "H -0.08 2.04 13.25", "H 5.37 1.09 13.24", "H 4.55 2.57 13.22", "H 4.63 8.81 13.21", "H 5.48 7.32 13.20", "H -1.88 4.08 13.17", "N 7.15 0.09 12.94", "N 1.89 0.09 12.94", "N 4.56 4.54 12.94", "N 1.65 3.08 12.94", "N 9.89 1.46 12.93", "N 7.10 6.25 12.93", "N -0.98 7.74 12.93", "N 4.60 7.81 12.93", "N 7.23 3.14 12.93", "N -1.01 4.60 12.92", "N 4.52 1.58 12.92", "Al 1.79 3.10 11.10", "Al -0.90 7.76 11.09", "Al 4.49 4.64 11.09", "Al 7.17 0.01 11.09", "Al 1.80 0.01 11.08", "Al 9.85 1.55 11.08", "Al 7.16 6.20 11.08", "Al 7.17 3.10 11.07", "Al 1.79 6.21 11.01", "Al 4.49 7.77 10.99", "Al -0.91 4.65 10.99", "Al 4.49 1.55 10.98", "N 0.89 7.76 10.47", "N 0.90 4.66 10.47", "N 3.58 6.21 10.46", "N 0.90 1.55 10.46", "N 6.27 4.66 10.45", "N 3.58 3.11 10.45", "N -1.79 9.31 10.44", "N 8.95 0.00 10.44", "N -4.47 7.76 10.44", "N -1.79 6.21 10.44", "N 8.96 3.10 10.43", "N 6.28 1.55 10.43"]}, "run_times": ["r²SCAN+rVV10 relaxation of the starting surface in our DFT code, with other functionals' single points (144 atoms): 1,039 s on 16 vCPUs (Intel Xeon).", "r²SCAN+rVV10 relaxations of a gas in our DFT code, with other functionals' single points, 5 runs (2 to 4 atoms): 29 to 291 s each on 8 vCPUs (AMD EPYC).", "r²SCAN+rVV10 relaxations with the treatment undone, in our DFT code (144 atoms): 428 s on 16 vCPUs (Intel Xeon 6975P-C).", "HSE06 single points in our DFT code, from r²SCAN+rVV10's states, 2 runs (142 to 144 atoms): 499 to 909 s each on 32 vCPUs (AMD EPYC 9755, Intel Xeon).", "basin hopping on the learned potentials PET-MAD-XS and PET-MAD-S (1.6), 2 runs (142 atoms): 1,556 to 2,151 s each on 16 vCPUs (AMD EPYC).", "r²SCAN+rVV10 relaxations of a coverage's candidates in our DFT code, with other functionals' single points (142 atoms): 4,388 s on 16 vCPUs (Intel Xeon).", "relaxations with a learned potential, and not DFT, 2 runs (142 atoms): 1 to 2 s each on one shared H100.", "a look for atoms to remove, on the learned potential PET-MAD-S (1.6): 1 s on 16 vCPUs (AMD EPYC)."]}